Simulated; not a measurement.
{"material": "monolayer Bi₂Se₃ on Ir(111)", "family": "contacts to monolayer semiconductors", "design": {"channel": "Bi2Se3", "contact": "Ir", "face": null}, "system": "monolayer Bi₂Se₃ on Ir(111)", "channel": "Bi₂Se₃", "contact": "Ir", "contact_structure": "fcc", "contact_face": "(111)", "method": "One unstrained sheet on a slab of the contact, relaxed in r²SCAN+rVV10 by our DFT code, with 0.1 eV of Gaussian smearing, from a structure that the learned potential PET-MAD had chosen and relaxed. The Fermi level and the electrostatic potential are from r²SCAN+rVV10 single points in our DFT code. The work of separation is from r²SCAN+rVV10 single points on the whole and its two parts, in our DFT code. The free sheet's HSE06 band edges, from our DFT code, with spin–orbit shifts from HSE06 runs with and without the coupling in our DFT code, are placed by the electrostatic potential at the sheet's innermost atoms. The values are the cells' weighted mean. The check against measurements used spin–orbit shifts from r²SCAN+rVV10 in VASP, and wasn't repeated with the shifts that are used here.", "check_against_measurements": {"summary": "Against published spectra of 18 monolayers on clean conductors (such as those of Bruix et al.), hole barriers were 0.20 eV off (root mean square, and 0.64 at worst), and the change from one channel to another 0.13 eV off, while three monolayer transistors' electron barriers (Xing et al. and Liu et al.) were 0.16 to 0.63 eV under the calculated ones. The change from one contact to another is much less sure: in those spectra it was 0.23 eV off, no better than predicting no change (0.20), and in devices, mostly of thicker flakes that were calculated as one sheet, it was 0.34 eV off against 0.42, a gain that rests on one laboratory's series, with only 5 of 14 large calculated changes measured at half their size or more. One more measured contact gave no result, as its relaxation didn't settle. A later comparison, with one spectrum each of MoSSe, WSSe, PtTe₂, phosphorene, arsenene and PbI₂ (such as that of Sakano et al.), was worse: their hole barriers were 0.38 eV off (0.73 for phosphorene), and a change of channel 0.41 eV, against 0.73 for predicting none. Beyond those, only the dichalcogenides of Mo and W, PtSe₂, InSe and GaSe were compared. The other properties, the metallic compounds and most of the other contacts weren't.", "properties": {"electron barrier": {"bar": "missed, with an error of 0.23 eV in a change of contact in spectra, against 0.20 for predicting no change, though it met the bar in devices and, over all the spectra, for a change of channel", "least_change_taken_as_resolved": "0.45 eV"}, "hole barrier": {"bar": "missed, with an error of 0.23 eV in a change of contact in spectra, against 0.20 for predicting no change, though it met the bar in devices and, over all the spectra, for a change of channel", "least_change_taken_as_resolved": "0.45 eV"}}, "failed": {"a barrier's change between two contacts, against spectra": "an error in a change of 0.23 eV, against a bar of 0.40 and 0.20 for predicting no change, though it beat that against devices"}}, "limits": "This is an ideal, clean and static contact to an undoped sheet, unlike a metal that is evaporated straight onto one. The free sheet's edges are moved rigidly, which leaves out the contact's screening of the gap and the mixing of their states. Barriers read from transistors can be far lower. Only pure Fe, Co and Ni have spin, and no charge density wave is looked for, though a contact's free top layer can relax into one. The sheet can shift one thin slab's work function by up to about 0.3 eV.", "caution": "Some of these results are doubtful; see the notes after them.", "definitions": "The electron barrier is the sheet's conduction edge less the Fermi level, and the hole barrier the Fermi level less its valence edge. The spacing is between the two facing planes of atoms. The work of separation parts the two without letting either relax.", "free_sheet": {"structure": "quintuple layer", "lattice_A": [4.129, 4.129], "ionisation_energy_eV": 6.283, "electron_affinity_eV": 5.511}, "values": {"electron_barrier_eV": -0.767, "hole_barrier_eV": 1.538, "work_function_of_slab_underside_eV": 5.632, "vacuum_level_change_on_adding_sheet_eV": -0.767, "rigid_work_of_separation_J_per_m2": 1.181, "spacing_between_outer_planes_A": 2.363}, "cells": [{"contact_thickness": "4 planes", "contact_strains": [-0.0027, -0.0027], "area_A2": 44.3, "weight": 0.5, "values": {"electron_barrier_eV": -0.765, "hole_barrier_eV": 1.536, "work_function_of_slab_underside_eV": 5.601, "vacuum_level_change_on_adding_sheet_eV": -0.737, "rigid_work_of_separation_J_per_m2": 1.144, "spacing_between_outer_planes_A": 2.369}, "largest_force_eV_per_A": 0.018, "structure_from_learned_potential": {"cell_A": [[0.0, 7.152, 0.0], [-6.194, -3.576, 0.0], [0.0, 0.0, 30.081]], "symbols": ["Bi", "Bi", "Se", "Se", "Se", "Bi", "Bi", "Se", "Se", "Se", "Bi", "Bi", "Se", "Se", "Se", "Ir", "Ir", "Ir", "Ir", "Ir", "Ir", "Ir", "Ir", "Ir", "Ir", "Ir", "Ir", "Ir", "Ir", "Ir", "Ir", "Ir", "Ir", "Ir", "Ir", "Ir", "Ir", "Ir", "Ir", "Ir", "Ir", "Ir", "Ir"], "positions_A": [[-4.703, 0.476, 21.522], [-2.614, 1.716, 17.573], [-4.691, 2.864, 19.423], [-4.795, 0.578, 16.03], [-2.632, 1.698, 23.059], [-0.591, 0.5, 21.523], [1.532, 1.69, 17.544], [-0.558, 2.822, 19.528], [-0.474, 0.414, 16.039], [1.517, 1.701, 23.077], [-2.621, 4.096, 21.524], [-0.572, 5.254, 17.735], [-2.65, 6.54, 19.577], [-2.668, 4.069, 15.797], [-0.606, 5.252, 23.081], [-0.008, 0.002, 13.636], [-0.87, 2.553, 13.525], [-2.655, 0.512, 13.537], [-4.43, -1.528, 13.52], [-1.77, 5.113, 13.591], [-3.537, 3.074, 13.59], [-5.295, 1.021, 13.642], [-5.014, 2.554, 11.365], [-5.899, -2.044, 11.365], [-1.475, -0.511, 11.365], [-3.245, 4.598, 11.365], [-0.59, 4.087, 11.365], [-2.36, 2.044, 11.365], [-4.13, 0.0, 11.365], [-3.834, 1.533, 9.181], [-4.719, 4.087, 9.181], [-0.295, 5.62, 9.181], [-2.065, 3.576, 9.181], [-5.604, -0.511, 9.181], [-1.18, 1.022, 9.181], [-2.95, -1.022, 9.181], [-2.655, 0.511, 7.0], [-3.54, 3.065, 7.0], [-5.309, 1.022, 7.0], [-0.885, 2.554, 7.0], [-4.424, -1.533, 7.0], [-6.194, -3.576, 7.0], [-1.77, 5.109, 7.0]]}, "structure_after_dft": {"cell_A": [[0.0, 7.152, 0.0], [-6.194, -3.576, 0.0], [0.0, 0.0, 30.081]], "symbols": ["Bi", "Bi", "Se", "Se", "Se", "Bi", "Bi", "Se", "Se", "Se", "Bi", "Bi", "Se", "Se", "Se", "Ir", "Ir", "Ir", "Ir", "Ir", "Ir", "Ir", "Ir", "Ir", "Ir", "Ir", "Ir", "Ir", "Ir", "Ir", "Ir", "Ir", "Ir", "Ir", "Ir", "Ir", "Ir", "Ir", "Ir", "Ir", "Ir", "Ir", "Ir"], "positions_A": [[-4.699, 0.461, 21.521], [-2.627, 1.755, 17.653], [-4.722, 2.851, 19.467], [-4.751, 0.558, 16.013], [-2.644, 1.674, 23.071], [-0.609, 0.492, 21.522], [1.542, 1.649, 17.491], [-0.571, 2.835, 19.556], [-0.532, 0.432, 16.011], [1.489, 1.681, 23.076], [-2.629, 4.09, 21.507], [-0.574, 5.24, 17.673], [-2.662, 6.482, 19.599], [-2.648, 4.03, 15.758], [-0.609, 5.244, 23.072], [-0.01, 0.005, 13.601], [-0.875, 2.546, 13.519], [-2.657, 0.504, 13.525], [-4.43, -1.528, 13.522], [-1.77, 5.119, 13.568], [-3.54, 3.067, 13.567], [-5.298, 1.011, 13.607], [-5.014, 2.554, 11.369], [-5.899, -2.044, 11.369], [-1.475, -0.511, 11.369], [-3.245, 4.598, 11.369], [-0.59, 4.087, 11.369], [-2.36, 2.044, 11.369], [-4.13, 0.0, 11.369], [-3.834, 1.533, 9.182], [-4.719, 4.087, 9.182], [-0.295, 5.62, 9.182], [-2.065, 3.576, 9.182], [-5.604, -0.511, 9.182], [-1.18, 1.022, 9.182], [-2.95, -1.022, 9.182], [-2.655, 0.511, 7.009], [-3.54, 3.065, 7.009], [-5.309, 1.022, 7.009], [-0.885, 2.554, 7.009], [-4.424, -1.533, 7.009], [-6.194, -3.576, 7.009], [-1.77, 5.109, 7.009]]}}, {"contact_thickness": "5 planes", "contact_strains": [-0.0027, -0.0027], "area_A2": 44.3, "weight": 0.5, "values": {"electron_barrier_eV": -0.768, "hole_barrier_eV": 1.54, "work_function_of_slab_underside_eV": 5.663, "vacuum_level_change_on_adding_sheet_eV": -0.797, "rigid_work_of_separation_J_per_m2": 1.219, "spacing_between_outer_planes_A": 2.357}, "largest_force_eV_per_A": 0.027, "structure_from_learned_potential": {"cell_A": [[0.0, 7.152, 0.0], [-6.194, -3.576, 0.0], [0.0, 0.0, 32.312]], "symbols": ["Bi", "Bi", "Se", "Se", "Se", "Bi", "Bi", "Se", "Se", "Se", "Bi", "Bi", "Se", "Se", "Se", "Ir", "Ir", "Ir", "Ir", "Ir", "Ir", "Ir", "Ir", "Ir", "Ir", "Ir", "Ir", "Ir", "Ir", "Ir", "Ir", "Ir", "Ir", "Ir", "Ir", "Ir", "Ir", "Ir", "Ir", "Ir", "Ir", "Ir", "Ir", "Ir", "Ir", "Ir", "Ir", "Ir", "Ir", "Ir"], "positions_A": [[-5.263, 4.603, 23.763], [-3.218, 5.753, 19.967], [-5.296, 7.05, 21.804], [-5.316, 4.568, 18.022], [-3.246, 5.761, 25.312], [-1.152, 4.558, 23.75], [0.933, 5.798, 19.816], [-1.146, 6.946, 21.655], [-1.246, 4.66, 18.262], [0.918, 5.781, 25.29], [-3.234, 8.16, 23.752], [-1.11, 9.345, 19.771], [-3.205, 10.48, 21.763], [-3.122, 8.068, 18.276], [-1.131, 9.361, 25.309], [0.002, 0.006, 15.822], [-0.89, 2.556, 15.754], [-2.663, 0.511, 15.875], [-4.424, -1.53, 15.824], [-1.755, 5.106, 15.879], [-3.524, 3.062, 15.759], [-5.31, 1.021, 15.771], [-5.014, 2.554, 13.613], [-5.899, -2.044, 13.613], [-1.475, -0.511, 13.613], [-3.245, 4.598, 13.613], [-0.59, 4.087, 13.613], [-2.36, 2.044, 13.613], [-4.13, 0.0, 13.613], [-3.834, 1.533, 11.392], [-4.719, 4.087, 11.392], [-0.295, 5.62, 11.392], [-2.065, 3.576, 11.392], [-5.604, -0.511, 11.392], [-1.18, 1.022, 11.392], [-2.95, -1.022, 11.392], [-2.655, 0.511, 9.17], [-3.54, 3.065, 9.17], [-5.309, 1.022, 9.17], [-0.885, 2.554, 9.17], [-4.424, -1.533, 9.17], [-6.194, -3.576, 9.17], [-1.77, 5.109, 9.17], [-1.475, -0.511, 7.0], [-2.36, 2.044, 7.0], [-4.13, 0.0, 7.0], [-5.899, -2.044, 7.0], [-3.245, 4.598, 7.0], [-5.014, 2.554, 7.0], [-0.59, 4.087, 7.0]]}, "structure_after_dft": {"cell_A": [[0.0, 7.152, 0.0], [-6.194, -3.576, 0.0], [0.0, 0.0, 32.312]], "symbols": ["Bi", "Bi", "Se", "Se", "Se", "Bi", "Bi", "Se", "Se", "Se", "Bi", "Bi", "Se", "Se", "Se", "Ir", "Ir", "Ir", "Ir", "Ir", "Ir", "Ir", "Ir", "Ir", "Ir", "Ir", "Ir", "Ir", "Ir", "Ir", "Ir", "Ir", "Ir", "Ir", "Ir", "Ir", "Ir", "Ir", "Ir", "Ir", "Ir", "Ir", "Ir", "Ir", "Ir", "Ir", "Ir", "Ir", "Ir", "Ir"], "positions_A": [[-5.282, 4.59, 23.733], [-3.213, 5.731, 19.892], [-5.309, 6.973, 21.835], [-5.278, 4.522, 17.98], [-3.258, 5.75, 25.3], [-1.149, 4.537, 23.751], [0.917, 5.825, 19.89], [-1.178, 6.928, 21.706], [-1.203, 4.624, 18.231], [0.89, 5.741, 25.299], [-3.259, 8.137, 23.749], [-1.096, 9.288, 19.704], [-3.228, 10.48, 21.759], [-3.184, 8.082, 18.238], [-1.157, 9.328, 25.303], [-0.006, 0.006, 15.8], [-0.893, 2.563, 15.76], [-2.666, 0.514, 15.838], [-4.425, -1.527, 15.8], [-1.755, 5.103, 15.84], [-3.528, 3.06, 15.752], [-5.309, 1.016, 15.761], [-5.014, 2.554, 13.605], [-5.899, -2.044, 13.605], [-1.475, -0.511, 13.605], [-3.245, 4.598, 13.605], [-0.59, 4.087, 13.605], [-2.36, 2.044, 13.605], [-4.13, 0.0, 13.605], [-3.834, 1.533, 11.397], [-4.719, 4.087, 11.397], [-0.295, 5.62, 11.397], [-2.065, 3.576, 11.397], [-5.604, -0.511, 11.397], [-1.18, 1.022, 11.397], [-2.95, -1.022, 11.397], [-2.655, 0.511, 9.187], [-3.54, 3.065, 9.187], [-5.309, 1.022, 9.187], [-0.885, 2.554, 9.187], [-4.424, -1.533, 9.187], [-6.194, -3.576, 9.187], [-1.77, 5.109, 9.187], [-1.475, -0.511, 7.016], [-2.36, 2.044, 7.016], [-4.13, 0.0, 7.016], [-5.899, -2.044, 7.016], [-3.245, 4.598, 7.016], [-5.014, 2.554, 7.016], [-0.59, 4.087, 7.016]]}}], "notes_on_the_results": {"notes": ["in the slab's own method the sheet's conduction edge lies at −0.26 eV from the Fermi level, so with 0.1 eV of smearing electrons enter that band and hold the Fermi level there; the electron barrier uses HSE06's edge with its spin–orbit shift, which lies at −0.51 eV from that one", "a negative electron barrier means that there is none, and its size is overstated, by up to 0.51 eV, since in the slab's own method, which has no spin–orbit coupling, that band begins to fill so much later", "the sheet is chemically bound, by over 1 J/m², so mixed states may lie in its gap, and the barriers only say where the free sheet's edges would lie"]}, "run_times": ["starting structure from the learned potential PET-MAD, 2 runs (43 to 50 atoms): 29 to 44 s each on 16 vCPUs (AMD EPYC).", "r²SCAN+rVV10 relaxation in our DFT code, 2 runs (43 to 50 atoms): 131 to 324 s each on 16 vCPUs (AMD EPYC, Intel Xeon).", "r²SCAN+rVV10 single point in our DFT code, 2 runs (43 to 50 atoms): 150 to 170 s each on 16 vCPUs (AMD EPYC).", "r²SCAN+rVV10 single points on the whole and its two parts in our DFT code, 2 runs (43 to 50 atoms): 75 to 81 s each on 16 vCPUs (AMD EPYC).", "HSE06 run on the free sheet of Bi₂Se₃ for its spin–orbit shifts, without the coupling, started from r²SCAN, in our DFT code (5 atoms): 58 s on 16 vCPUs (Intel Xeon).", "HSE06 run on the free sheet of Bi₂Se₃ for its spin–orbit shifts, with the coupling, started from r²SCAN, in our DFT code (5 atoms): 725 s on 16 vCPUs (Intel Xeon)."]}